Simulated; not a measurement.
{"formula": "YAg2", "space_group": "I4/mmm", "property": "relaxed structure and ground state", "method": {"name": "MS2", "program": "VASP 6.6.1", "in_general": "The crystal is relaxed with density functional theory in VASP, a plane-wave PAW code, using MS2, a meta-GGA functional, with spin. DFT starts from a learned potential's guess (PET-MAD or PET-OMat) where that lies near the starting structure, and from the starting structure too where the guess goes far. A few collinear magnetic orders are tried wherever a moment survives, and the relaxation keeps the starting symmetry unless such an order lowers it. All this is at 0 K, for perfectly ordered crystals, without zero-point energy, spin–orbit coupling, a Hubbard U or long-range dispersion forces. VASP gives the energies, forces and stresses, and our own optimiser moves the atoms and the cell, with the stress corrected for the finite cutoff. In our tests, runs on one structure settled in states up to 0.17 eV per atom apart, and volumes were up to 8% too small."}, "structure": {"cell": {"a": 3.686, "c": 9.221}, "sites": [["Y", "2a", 0, 0, 0], ["Ag", "4e", 0, 0, 0.3276]], "relaxed_in": "MS2", "starting_structure": "a calculated one from the Materials Project", "before_relaxation": {"space_group": "I4/mmm", "cell": {"a": 3.72, "c": 9.217}, "sites": [["Y", "2a", 0, 0, 0], ["Ag", "4e", 0, 0, 0.3293]]}}, "values": {"volume_Å3_per_atom": 20.88, "density_g_per_cm3": 8.07, "formation_energy_eV_per_atom": -0.324, "band_gap_eV": 0.0, "magnetic_order": "none"}, "notes_on_the_results": {"notes": ["Relaxed YAg₂: space group I4/mmm, 3 atoms in the primitive cell, 20.88 Å³ per atom, 8.07 g/cm³", "Neighbours: Y has 10 Ag (2 at 3.02 and 8 at 3.05 Å) and 4 Y at 3.69 Å. Ag has 5 Ag (4 at 2.97 and 1 at 3.18 Å) and 5 Y (1 at 3.02 and 4 at 3.05 Å).", "Formation energy: −0.324 eV per atom, from hcp Y (space group P6_3/mmc, ferromagnetic in MS2, unlike the real metal) and fcc Ag (space group Fm-3m).", "Magnetism: no moments. No lower state came from starting with parallel spins.", "Band gap (MS2): none, so it is a metal. The density of states at the Fermi level, averaged over about 0.1 eV, is 0.39 per eV per atom."]}, "run_times": {"this_calculation": ["VASP, MS2 single point, 3 runs (3 atoms, light settings): from 37 s (400 k-points) to 1.8 min (400 k-points, spin-polarised) on 4 vCPUs, summing to 3.2 min.", "The learned potential PET-OMat, finite-difference Hessian to precondition DFT's relaxation, 2 runs (3 atoms): 10 to 11 s each on 4 vCPUs (AMD EPYC).", "VASP, MS2 relaxation (3 atoms, 288 k-points, 3 steps): 2.9 min on 4 vCPUs (AMD EPYC).", "VASP, MS2 relaxation (3 atoms, 1,600 k-points, 3 steps): 4.4 min on 16 vCPUs (AMD EPYC).", "VASP, MS2 single point with band energies (3 atoms, 864 k-points, bands at 153 k-points): 3.0 min on 4 vCPUs (Intel Xeon).", "Together these used 1.8 vCPU-hours."]}}